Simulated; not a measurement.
{"material": "amorphous SiO₂/largely crystalline HfO₂ with an oxide layer of 75% Tc and 25% Nb", "family": "dipole layers between amorphous silica and largely crystalline hafnia", "design": {"dopant": "Nb", "codopant": "Tc", "share": 75}, "added_cations_1e14_per_cm2": {"Nb": 1.81, "Tc": 5.44}, "method": "Learned potentials made this structure. NEP89 quenched the two films, and PET-MAD relaxed them, and then, with every mass set to 25 u, melted the middle of the stack at 5000 K, held it at 3200 K for 4.5 ps, cooled it to 1400 K in 9 ps and then to 100 K, and relaxed it. r²SCAN at 500 eV (PAW, Γ point, dipole correction) then relaxed it for up to 12 steps, towards 0.12 eV/Å. Atoms tagged 0 stayed where the potentials put them, and those tagged 2 moved as one body. The undoped stacks' and crystalline oxides' values were calculated beforehand in the DFT code, with the same PAW files. A threshold shift is the vacuum step of a blank, which is the same stack with a layer of HfO₂, less this stack's. In trials with Tc alone, no chain of bonds joined the silica to the hafnia in 8 of 11 cells. The shift of such a cell is that of two separate faces with the oxide between them, and not of a bonded gate stack.", "check_against_measurements": "This method missed its check: for six elements, differences between mean shifts were 0.32 V off, where 0.25 was allowed and predicting no change gives 0.44. That supports a large change's direction, and not its size. The other quantities are unchecked. No measured shift was compared for Nb. No measured shift was compared for Tc.", "limits": "There is no silicon channel, gate metal or fixed charge, and the layer was put at the interface by hand. The potentials have no explicit long-range electrostatics. PET-MAD's energies favour large dipoles more than r²SCAN's do, so it probably exaggerates differences between layers. The slab's free faces can set its gap. The melt's height is fixed by an assumed volume for each oxide, which the added thickness mostly repeats.", "note": "This is one small glass. Its step scatters from glass to glass by 0.6 to 1.2 V, depending on the layer, so only the mean of many is a prediction. A state's shares are as the DFT code divides it among the atoms, and another division would give other shares.", "zero_of_the_shifts": "The blank only adds HfO₂ to HfO₂, which should shift nothing, yet its vacuum step lies 0.26 ± 0.05 V from that of the stack with no layer, for an unknown cause. So the zero of these shifts is unsure by about that much, and those from the blank were mostly more negative than the measured ones.", "left_out_of_the_mean_because": "the gap was under 0.2 eV", "r2SCAN": {"vacuum_step_hafnia_less_silica_eV": -2.406, "slab_gap_eV": 0.021, "highest_filled_state_shares": {"O": 0.96, "Si": 0.04, "Hf": 0.0, "Tc": 0.0, "Nb": 0.0}, "lowest_empty_state_shares": {"O": 0.43, "Si": 0.0, "Hf": 0.04, "Tc": 0.52, "Nb": 0.0}, "threshold_shift_V": 0.51, "largest_force_left_eV_per_angstrom": 0.801, "dopants": {"Nb": {"effective_coordination_number": 4.46, "oxygen_bond_angstrom": 1.895, "share_of_its_oxygens_on_Si": 0.4, "share_of_its_oxygens_on_Hf": 0.4}, "Tc": {"effective_coordination_number": 3.96, "oxygen_bond_angstrom": 1.73, "share_of_its_oxygens_on_Si": 0.04, "share_of_its_oxygens_on_Hf": 0.42}}, "Si_O_Si_bridges": 45, "oxygens_on_one_Si": 6, "O_O_bonds": 0}, "structure_from_the_learned_potentials": {"cell_angstrom": [10.5, 10.5, 32.0], "elements": "O O O O Si Si O Si Si Si Si O O Si O O O O Si O O O Si O O O Si Si O Si Si Si Si O O O O Si O O O Si O Si O O O O Si O O O O O O Si Si O Si O O O O O Si O O O O Si O O Hf O O O O O O O O O O O O O O Hf O Hf O Hf O O Hf O O O O O Hf Hf O Hf O O O O O Hf O Hf Hf Hf O Hf O Hf O Hf O O O O O O Hf Hf Hf O Hf O O O Hf Hf Hf O O O O Hf Hf O O O O Tc Tc O O O O O Tc O O O O O O O O Nb O Tc O O O O O O Tc O O O Nb Tc", "tags": "1110011010111111010010010010010001010111011110111000001101001110101001011121111211222112221122121211212122222221122212121212111222121121211211121111111111111111111111111111111111", "positions_angstrom": [[1.183, 3.844, 10.942], [9.976, 7.416, 12.362], [1.19, 5.462, 13.034], [1.158, 9.436, 7.452], [10.282, 9.322, 8.258], [6.371, 7.635, 14.482], [5.52, 1.178, 13.303], [3.871, 9.848, 6.766], [1.898, 4.17, 12.356], [7.702, 5.45, 6.717], [3.604, 0.359, 9.661], [4.703, 7.969, 11.269], [1.111, 6.488, 10.606], [8.423, 8.06, 12.263], [3.137, 7.652, 21.039], [5.82, 5.676, 11.233], [6.388, 6.367, 6.518], [3.038, 1.124, 14.69], [8.786, 3.986, 9.111], [4.925, 8.612, 6.596], [10.182, 4.765, 9.118], [4.45, 1.598, 9.087], [5.206, 7.167, 7.279], [8.588, 9.627, 12.33], [5.641, 7.363, 8.844], [8.546, 9.056, 5.678], [3.957, 8.029, 12.725], [4.771, 2.083, 7.574], [7.656, 3.997, 5.983], [1.038, 5.053, 9.871], [1.164, 9.407, 5.84], [3.706, 4.853, 8.174], [9.131, 0.048, 6.081], [4.635, 4.58, 9.45], [3.899, 6.18, 7.239], [8.298, 3.449, 10.533], [9.299, 10.493, 7.711], [4.801, 4.422, 11.054], [7.191, 1.205, 11.226], [3.452, 4.546, 12.002], [9.624, 7.906, 7.797], [0.555, 0.333, 10.629], [2.351, 7.701, 12.583], [8.611, 1.98, 11.208], [4.566, 0.285, 11.016], [0.422, 7.996, 5.432], [2.058, 0.682, 10.067], [7.448, 7.654, 10.932], [5.943, 7.163, 10.51], [3.931, 3.467, 7.342], [6.352, 2.299, 7.442], [4.395, 0.877, 6.531], [0.125, 0.099, 5.374], [2.744, 9.601, 5.581], [6.371, 9.292, 14.634], [0.282, 1.742, 13.143], [9.46, 7.758, 6.162], [0.749, 0.46, 12.254], [7.792, 2.586, 6.788], [8.871, 6.288, 5.942], [4.923, 7.205, 13.799], [5.335, 2.95, 11.389], [9.966, 8.854, 15.267], [8.246, 1.367, 5.799], [5.632, 1.381, 11.697], [8.867, 2.793, 8.0], [1.491, 2.857, 13.227], [2.251, 5.004, 8.873], [7.91, 5.144, 8.323], [0.985, 6.857, 12.188], [3.472, 9.816, 8.354], [0.113, 9.467, 9.842], [1.781, 2.593, 21.364], [6.66, 9.005, 18.92], [1.414, 9.5, 26.623], [3.084, 4.262, 21.047], [0.322, 9.637, 22.405], [8.266, 4.219, 21.038], [5.72, 5.95, 22.748], [6.657, 6.002, 26.626], [3.095, 9.442, 22.893], [2.555, 9.428, 19.185], [1.729, 7.75, 24.806], [9.472, 9.505, 26.573], [9.468, 6.009, 26.58], [8.309, 9.568, 22.925], [2.852, 0.813, 21.153], [5.509, 0.752, 26.194], [4.259, 4.259, 24.613], [8.101, 6.005, 25.104], [2.189, 2.49, 16.761], [4.54, 7.698, 22.514], [4.259, 0.752, 24.608], [6.984, 4.254, 24.81], [7.051, 5.975, 21.103], [6.983, 0.753, 24.81], [3.099, 5.982, 22.905], [4.215, 6.012, 26.571], [8.609, 6.02, 22.916], [5.575, 1.386, 16.175], [5.513, 4.254, 26.197], [4.456, 0.722, 22.452], [6.983, 7.754, 24.812], [4.528, 4.248, 22.484], [1.732, 0.752, 24.806], [9.511, 0.753, 24.62], [9.471, 2.503, 26.575], [6.658, 9.504, 26.626], [1.729, 4.256, 24.8], [2.847, 9.501, 25.09], [4.216, 9.504, 26.563], [9.634, 0.791, 22.436], [1.943, 9.384, 21.104], [0.266, 0.752, 26.201], [9.51, 4.256, 24.621], [5.508, 7.753, 26.198], [2.02, 5.988, 19.448], [0.267, 4.252, 26.201], [9.856, 6.161, 15.487], [0.264, 7.75, 26.204], [0.785, 7.324, 21.575], [1.413, 5.998, 26.624], [8.304, 7.774, 20.997], [1.414, 2.505, 26.617], [6.527, 7.12, 16.012], [5.607, 2.474, 22.616], [6.892, 2.522, 21.003], [2.849, 6.003, 25.092], [8.099, 9.504, 25.102], [4.216, 2.504, 26.562], [9.53, 4.133, 22.55], [6.657, 2.503, 26.621], [8.368, 0.6, 20.767], [3.111, 2.555, 22.981], [8.101, 2.503, 25.1], [9.566, 7.936, 22.49], [2.848, 2.505, 25.088], [5.608, 9.475, 22.646], [8.268, 2.423, 22.861], [9.511, 7.75, 24.62], [0.292, 1.214, 20.716], [2.986, 8.594, 17.531], [6.892, 9.42, 20.994], [4.258, 7.752, 24.61], [4.502, 7.398, 17.981], [5.799, 7.657, 20.934], [4.124, 9.596, 16.224], [1.728, 1.238, 15.765], [2.043, 5.995, 21.092], [7.62, 7.312, 13.52], [6.352, 2.374, 18.875], [5.031, 3.999, 17.043], [9.818, 1.345, 10.306], [5.807, 4.25, 20.859], [10.246, 3.764, 18.566], [1.246, 3.342, 19.378], [8.824, 7.728, 17.503], [0.338, 2.489, 22.797], [1.725, 10.219, 16.534], [0.198, 1.362, 14.767], [3.954, 9.509, 13.411], [1.286, 7.578, 17.017], [7.6, 3.293, 16.57], [4.952, 10.46, 14.701], [9.04, 2.611, 19.12], [9.762, 0.459, 19.153], [9.814, 5.334, 18.988], [10.397, 9.41, 19.588], [0.729, 4.75, 21.674], [5.803, 0.708, 20.874], [10.405, 3.738, 16.898], [6.92, 6.088, 19.028], [6.135, 2.745, 17.172], [9.324, 2.25, 12.666], [0.375, 1.113, 18.051], [8.436, 0.186, 18.161], [6.382, 7.464, 17.953], [10.094, 7.573, 16.345]]}, "structure_after_r2SCAN": {"cell_angstrom": [10.5, 10.5, 32.0], "elements": "O O O O Si Si O Si Si Si Si O O Si O O O O Si O O O Si O O O Si Si O Si Si Si Si O O O O Si O O O Si O Si O O O O Si O O O O O O Si Si O Si O O O O O Si O O O O Si O O Hf O O O O O O O O O O O O O O Hf O Hf O Hf O O Hf O O O O O Hf Hf O Hf O O O O O Hf O Hf Hf Hf O Hf O Hf O Hf O O O O O O Hf Hf Hf O Hf O O O Hf Hf Hf O O O O Hf Hf O O O O Tc Tc O O O O O Tc O O O O O O O O Nb O Tc O O O O O O Tc O O O Nb Tc", "tags": "1110011010111111010010010010010001010111011110111000001101001110101001011121111211222112221122121211212122222221122212121212111222121121211211121111111111111111111111111111111111", "positions_angstrom": [[1.191, 3.81, 10.916], [9.919, 7.322, 12.357], [1.183, 5.402, 13.008], [1.158, 9.436, 7.452], [10.282, 9.322, 8.258], [6.271, 7.438, 14.36], [5.55, 1.045, 13.261], [3.871, 9.848, 6.766], [1.91, 4.121, 12.328], [7.702, 5.45, 6.717], [3.623, 0.343, 9.648], [4.642, 7.892, 11.198], [1.055, 6.445, 10.591], [8.374, 7.95, 12.242], [2.386, 7.269, 20.733], [5.836, 5.637, 11.222], [6.388, 6.367, 6.518], [2.994, 1.014, 14.615], [8.786, 3.986, 9.111], [4.925, 8.612, 6.596], [10.189, 4.735, 9.086], [4.45, 1.598, 9.087], [5.206, 7.167, 7.279], [8.531, 9.516, 12.388], [5.641, 7.363, 8.844], [8.546, 9.056, 5.678], [3.88, 7.941, 12.635], [4.771, 2.083, 7.574], [7.656, 3.997, 5.983], [1.032, 5.019, 9.849], [1.164, 9.407, 5.84], [3.706, 4.853, 8.174], [9.131, 0.048, 6.081], [4.636, 4.562, 9.45], [3.899, 6.18, 7.239], [8.32, 3.455, 10.545], [9.299, 10.493, 7.711], [4.82, 4.376, 11.046], [7.235, 1.178, 11.203], [3.463, 4.501, 11.986], [9.624, 7.906, 7.797], [0.58, 0.316, 10.61], [2.278, 7.653, 12.538], [8.64, 1.978, 11.189], [4.622, 0.228, 10.971], [0.422, 7.996, 5.432], [2.089, 0.667, 10.086], [7.418, 7.637, 10.894], [5.923, 7.119, 10.477], [3.931, 3.467, 7.342], [6.352, 2.299, 7.442], [4.395, 0.877, 6.531], [0.125, 0.099, 5.374], [2.744, 9.601, 5.581], [6.302, 9.079, 14.598], [0.3, 1.705, 13.103], [9.46, 7.758, 6.162], [0.74, 0.404, 12.24], [7.792, 2.586, 6.788], [8.871, 6.288, 5.942], [4.812, 7.072, 13.689], [5.353, 2.903, 11.403], [9.669, 8.45, 15.196], [8.246, 1.367, 5.799], [5.669, 1.324, 11.661], [8.867, 2.793, 8.0], [1.512, 2.802, 13.187], [2.251, 5.004, 8.873], [7.91, 5.144, 8.323], [0.929, 6.788, 12.165], [3.472, 9.816, 8.354], [0.116, 9.455, 9.846], [1.266, 2.264, 21.047], [6.256, 8.666, 18.665], [0.838, 9.136, 26.297], [2.606, 4.037, 20.642], [-0.187, 9.12, 22.043], [7.785, 3.853, 20.692], [5.134, 5.642, 22.47], [6.081, 5.638, 26.299], [2.55, 9.166, 22.512], [2.298, 9.162, 18.89], [1.153, 7.386, 24.48], [8.896, 9.141, 26.247], [8.893, 5.645, 26.254], [7.764, 9.215, 22.61], [2.58, 0.598, 20.766], [4.934, 0.388, 25.868], [3.683, 3.895, 24.287], [7.525, 5.641, 24.778], [2.16, 1.787, 16.984], [3.903, 7.36, 22.165], [3.683, 0.388, 24.282], [6.409, 3.89, 24.484], [6.513, 5.624, 20.855], [6.408, 0.389, 24.483], [2.53, 5.613, 22.625], [3.639, 5.648, 26.245], [8.002, 5.605, 22.605], [5.514, 1.273, 16.027], [4.937, 3.89, 25.871], [4.024, 0.378, 22.171], [6.407, 7.39, 24.486], [3.959, 3.948, 22.198], [1.156, 0.388, 24.48], [8.935, 0.389, 24.293], [8.895, 2.139, 26.248], [6.082, 9.14, 26.3], [1.154, 3.892, 24.474], [2.271, 9.137, 24.764], [3.64, 9.14, 26.237], [9.17, 0.32, 22.095], [1.468, 9.39, 20.665], [-0.309, 0.388, 25.874], [8.934, 3.892, 24.294], [4.933, 7.389, 25.872], [1.19, 5.619, 19.117], [-0.309, 3.888, 25.875], [9.659, 5.731, 15.374], [-0.312, 7.386, 25.878], [0.061, 6.518, 21.484], [0.837, 5.634, 26.298], [7.758, 7.39, 20.713], [0.838, 2.141, 26.291], [6.376, 6.803, 15.847], [5.06, 2.174, 22.383], [6.375, 2.245, 20.796], [2.274, 5.639, 24.766], [7.523, 9.14, 24.776], [3.64, 2.14, 26.236], [9.016, 3.739, 22.22], [6.082, 2.139, 26.295], [8.075, 0.027, 20.343], [2.534, 2.274, 22.656], [7.525, 2.139, 24.774], [9.012, 7.53, 22.211], [2.272, 2.141, 24.762], [5.057, 9.083, 22.339], [7.747, 2.016, 22.495], [8.936, 7.386, 24.294], [0.081, 0.601, 20.448], [2.761, 8.352, 17.229], [6.394, 9.019, 20.716], [3.683, 7.388, 24.284], [4.16, 7.011, 17.656], [5.199, 7.287, 20.611], [4.033, 9.442, 16.112], [1.682, 0.882, 15.672], [1.446, 5.614, 20.753], [7.533, 7.129, 13.424], [6.018, 2.154, 18.682], [4.641, 3.802, 16.859], [9.858, 1.354, 10.298], [5.278, 3.921, 20.618], [9.858, 3.166, 18.125], [0.831, 2.872, 19.027], [8.635, 7.252, 17.44], [-0.23, 2.03, 22.432], [1.532, 9.744, 16.059], [0.207, 1.258, 14.71], [3.905, 9.42, 13.315], [1.065, 7.242, 16.854], [7.309, 3.348, 16.509], [4.932, 10.305, 14.609], [8.71, 1.964, 18.747], [9.339, -0.124, 18.749], [9.284, 4.691, 18.502], [10.076, 8.894, 19.295], [0.286, 4.118, 21.327], [5.473, 0.384, 20.667], [10.21, 3.143, 16.494], [6.496, 5.69, 18.792], [5.865, 2.675, 17.021], [9.34, 2.224, 12.66], [0.037, 0.526, 17.72], [8.152, -0.521, 17.656], [6.018, 7.092, 17.73], [9.859, 7.15, 16.24]]}, "run_times": ["melt and quench of 2 cells with the learned potential PET-MAD, 64 runs (178 atoms): 2,289 to 5,426 s each on 4 vCPUs (AMD EPYC, Intel Xeon).", "r²SCAN relaxation, 127 runs (178 atoms): 216 to 880 s each on 16 vCPUs (AMD EPYC, Intel Xeon).", "HSE06 single point, 4 runs (178 atoms): 954 to 1,669 s each on 16 vCPUs (AMD EPYC, Intel Xeon)."]}